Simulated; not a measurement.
{"formula": "Cu2GaAlS4", "space_group": "I-42m", "property": "Seebeck coefficient against doping and temperature", "of": {"carriers": "electrons"}, "method": {"name": "Boltzmann equation at a constant relaxation time, on r²SCAN's bands with spin–orbit coupling", "program": "The DFT code and BoltzTraP2 26.3.1", "known_error": "In our only tests with gaps over 1 eV in r²SCAN, on three oxides and TiCoSb, whose gaps reach 2.2 eV, it fell short of all 14 measured coefficients, typically by a third."}, "notes": ["BoltzTraP2 interpolated the bands from 131 k-points that symmetry leaves distinct, and misses further points near the edges by about 1 meV.", "Each mass is that of one parabolic band with as many electrons and the same conductivity or Seebeck coefficient.", "The values without an axis are for grains of all orientations side by side.", "While one sign of carrier conducts, the coefficient depends on how the relaxation time changes with energy, and not on its length. The second set of values has scattering in proportion to the density of states, which in doped crystals missed measurements by more, nearly always falling short, and sometimes had the wrong sign.", "Doping only moves the Fermi level in the static crystal's bands, which is crude at 10²¹ per cm³. Phonon drag and polarons are left out, and whether the crystal can be so doped or so heated isn't calculated.", "The remaining notes are on the crystal's structure and ground state.", "r²SCAN puts Cu's and Ag's filled d levels too high, so such a compound's gap is typically 0.6 to 1.1 eV too narrow, and can close."], "caution": "Some of these results are doubtful; see the notes after them.", "values": {"net_doping_per_cm3": [1e+18, 1e+19, 1e+20, 1e+21], "seebeck_coefficient_microvolt_per_K": {"300 K": [-315, -138, -47, null], "600 K": [-413, -225, -104, null], "900 K": [-493, -302, -160, null]}, "seebeck_coefficient_with_scattering_by_density_of_states_microvolt_per_K": {"300 K": [-262, -95, 5, null], "600 K": [-349, -161, -14, null], "900 K": [-404, -210, -45, null]}, "seebeck_coefficient_by_axis_microvolt_per_K": {"a": {"300 K": [-315, -138, -48, null], "600 K": [-415, -227, -108, null], "900 K": [-498, -307, -167, null]}, "c": {"300 K": [-314, -137, -44, null], "600 K": [-410, -221, -93, null], "900 K": [-479, -287, -135, null]}}, "conductivity_over_relaxation_time_1e18_per_ohm_m_s": {"300 K": [0.11, 1.0, 8.0, null], "600 K": [0.098, 0.95, 7.6, null], "900 K": [0.085, 0.83, 6.9, null]}, "conductivity_over_relaxation_time_by_axis_1e18_per_ohm_m_s": {"a": {"300 K": [0.12, 1.2, 9.1, null], "600 K": [0.11, 1.1, 8.7, null], "900 K": [0.096, 0.94, 8.0, null]}, "c": {"300 K": [0.085, 0.81, 5.9, null], "600 K": [0.075, 0.73, 5.5, null], "900 K": [0.063, 0.61, 4.7, null]}}, "undoped_seebeck_coefficient_microvolt_per_K": {"900 K": -479}, "undoped_seebeck_coefficient_with_scattering_by_density_of_states_microvolt_per_K": {"900 K": -710}, "undoped_seebeck_coefficient_by_axis_microvolt_per_K": {"a": {"900 K": -491}, "c": {"900 K": -445}}, "undoped_conductivity_over_relaxation_time_1e18_per_ohm_m_s": {"900 K": 0.0024}, "undoped_conductivity_over_relaxation_time_by_axis_1e18_per_ohm_m_s": {"a": {"900 K": 0.0027}, "c": {"900 K": 0.0018}}, "undoped_carriers_of_each_sign_per_cm3": {"900 K": 2.3e+16}, "fermi_level_above_the_conduction_band_bottom_eV": {"300 K": [-0.03, 0.06, 0.26, null], "600 K": [-0.12, 0.02, 0.23, null], "900 K": [-0.24, -0.05, 0.19, null]}, "conductivity_mass_in_electron_masses": {"300 K": [0.26, 0.27, 0.35, null], "600 K": [0.29, 0.3, 0.37, null], "900 K": [0.33, 0.34, 0.41, null]}, "seebeck_mass_in_electron_masses": {"300 K": [0.25, 0.25, 0.34, null], "600 K": [0.27, 0.28, 0.41, null], "900 K": [0.33, 0.35, 0.48, null]}, "highest_power_factor_over_relaxation_time_1e10_W_per_m_K2_s": {"300 K": 4.1, "600 K": 15, "900 K": 32}, "doping_at_that_power_factor_per_cm3": {"300 K": 4e+20, "600 K": 7e+20, "900 K": 9e+20}, "seebeck_coefficient_at_that_power_factor_microvolt_per_K": {"300 K": -43, "600 K": -65, "900 K": -92}, "with_a_coefficient_of_at_least_100_microvolt_per_K": {"highest_power_factor_over_relaxation_time_1e10_W_per_m_K2_s": {"300 K": 2.0, "600 K": 9.0, "900 K": 31}, "doping_at_that_power_factor_per_cm3": {"300 K": 1e+19, "600 K": 1e+20, "900 K": 7e+20}, "seebeck_coefficient_at_that_power_factor_microvolt_per_K": {"300 K": -133, "600 K": -100, "900 K": -100}}, "gap_of_these_bands_eV": 1.29}, "structure": {"cell": {"a": 5.249, "c": 10.704}, "sites": [["Cu", "4d", 0, 0.5, 0.25], ["Ga", "2a", 0, 0, 0], ["Al", "2b", 0, 0, 0.5], ["S", "8i", 0.2478, 0.2478, 0.3749]], "relaxed_in": "r²SCAN", "starting_structure": "a calculated one from the Alexandria database"}, "ground_state": {"method": "r²SCAN", "program": "dft", "energy_above_hull_meV_per_atom": 13, "magnetic_order": "none"}, "notes_on_the_results": {"notes": ["The bands have a gap of 1.29 eV, against a gap of 1.31 eV without spin–orbit coupling.", "Within 0.3 eV of their bottom, the conduction bands have minima at Γ (one valley) and at the zone-boundary point k = (0.5, 0.5, 0) (2 valleys, 0.30 eV higher). Here k is in the reciprocal axes of the conventional cell. Valleys with a barrier of under 15 meV between them count as one.", "The undoped values hang on the gap, and the coefficient above all on the assumption that electrons and holes have the same relaxation time. At 900 K they hold only for a perfect crystal, since a real one's defects can outnumber so few carriers. At 300 and 600 K the gap is too wide for the sums to give them.", "A null Seebeck coefficient at one doping is where the Fermi level would lie over 0.5 eV beyond the gap, which wasn't calculated.", "The highest power factor is sought among the dopings of 10¹⁷ to 10²¹ per cm³ that give the coefficient the carriers' own sign, and leave the Fermi level within 0.5 eV of the gap. At 600 and 900 K it is still rising at one of those limits. At 300, 600 and 900 K its coefficient is under 100 μV/K in size, so the carriers' own conduction of heat would leave a poor thermoelectric.", "The remaining notes are on the crystal's structure and ground state.", "Another structure of this formula, one from the Materials Project in space group I-4, lies 11 meV per atom below the crystal."]}, "run_times": {"this_property": ["r²SCAN+SOC single point with band energies, 3 runs (8 atoms, 75 k-points): from 9 s (bands at 32 k-points) to 16 s (bands at 97 k-points) on 16 vCPUs (AMD EPYC), summing to 35 s.", "BoltzTraP2, band interpolation and Boltzmann transport (8 atoms, 18 bands, 131 irreducible k-points): 5 s on 4 vCPUs (AMD EPYC).", "BoltzTraP2, band interpolation and search for valleys (8 atoms, 18 bands, 131 irreducible k-points): 2 s on 4 vCPUs (AMD EPYC).", "Together these used 9.8 vCPU-minutes."]}}